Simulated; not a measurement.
{"formula": "AlP", "space_group": "F-43m", "property": "point defect", "of": {"defect": "Mg on Al's site"}, "method": {"name": "HSE06 supercell at one k-point, with the atoms relaxed from where r²SCAN left them after a search in PBEsol, and corrected for its size, with r²SCAN's changes of energy in a larger supercell of 128 atoms", "program": "VASP 6.6.1, with our DFT code for the band gap and the permittivities, and pydefect 0.10.1 for the correction", "known_error": "Only two deep acceptors' levels were checked, which were 0.06 and 0.13 eV deeper than measured; it binds localised holes less deeply than our study in r²SCAN, by up to 2 eV in the widest gaps; those tests had no larger supercell and no relaxation in the hybrid."}, "notes": ["Charges from +1 to −1 were calculated, in a supercell of 54 atoms whose images lie 11.6 Å apart. There, at one mean-value k-point, away from Γ, VASP relaxed eight defect structures with PBEsol, and then, with r²SCAN, the best at each charge that the defect held. A relaxation stops, often at its first step in the second functional, once it is predicted to gain under 4 meV more in the first or 8 meV in the second, and that gain is counted. One that runs out of steps may have up to 50 meV left. The size correction (after Kumagai and Oba) uses a static permittivity of 9.5.", "Only the nearest neighbours are listed, so longer bonds may be left out.", "The remaining notes are on the crystal's structure and ground state.", "The gap in r²SCAN is typically 20 to 30% too narrow, by our tests."], "caution": "Some of these results are doubtful; see the notes after them.", "values": {"host_band_gap_eV": 2.29, "stable_charges": [0, -1], "further_charges_may_be_stable": true, "transition_levels": [{"charges": "0/-1", "above_valence_band_eV": null, "below_conduction_band_eV": null}]}, "structure": {"cell": {"a": 5.479}, "sites": [["Al", "4a", 0, 0, 0], ["P", "4c", 0.25, 0.25, 0.25]], "relaxed_in": "r²SCAN", "starting_structure": "a measured one from the Crystallography Open Database"}, "ground_state": {"method": "r²SCAN", "program": "our DFT code", "energy_above_hull_meV_per_atom": 0, "magnetic_order": "none"}, "notes_on_the_results": {"notes": ["VASP then relaxed the perfect cell and three of the defect's structures in HSE06, on the same lattice. The perfect cell's atoms hardly moved. The valence-band top is the perfect cell's highest level, moved by r²SCAN's step from its k-point to the true top, and the gap of 2.3 eV is HSE06's by our DFT code.", "A carrier is widely spread in the hybrid. In so small a cell its exchange with itself and the size correction then make its level too deep, so that isn't settled. In our tests such acceptors came out 0.15 to 0.35 eV deeper than measured.", "With r²SCAN, VASP also relaxed the states that are stable or nearly so in a larger supercell, of 128 atoms whose images lie 15.5 Å apart, and corrected them likewise. That changed their energies by +0.08 eV at 0 and −0.04 eV at −1. HSE06 wasn't run in that cell, and its energies at those charges are given the same changes. A still larger cell might move a level by up to as much again, either way.", "As the Fermi level rises through the gap, the defect's charge goes from 0 to −1. (0/−1) isn't settled, and came out 0.33 eV above the valence-band top and 1.96 eV below the conduction-band bottom. No positive state was found to be stable in the gap (but no starting structure put a second hole into the first one's distortion).", "Counting from the valence-band top, the study from r²SCAN's energies, in the same gap, has (0/−1) at 0.50 eV. That study's energy at a charge of 0 isn't plain r²SCAN's, whose self-interaction tends to spread a carrier. The trapped hole's energy is taken from its orbital, as calculated in the same structure without that carrier.", "At a charge of −1, it has 4 P at 2.46 Å, where Al had 4 P at 2.37 Å. At a charge of 0, with one unpaired electron and 61% of the atoms' spin on three P, it has 4 P at 2.45 to 2.59 Å, where Al had 4 P at 2.37 Å.", "At a charge of +1 it can rearrange, but the best such structure that was found misses being stable by 0.55 eV where it comes nearest: it has 4 P at 2.39 to 2.70 Å, where Al had 4 P at 2.37 Å, and lies 0.7 Å off the site, and one P atom has moved 1.0 Å off its site.", "The defect's own relaxation in HSE06 gained 0.01 eV at +1, 0.03 eV at 0 and 0.00 eV at −1. At a charge of 0 a carrier has a wide orbital, which in so small a cell gains up to 0.12 eV too much by exchange with itself, so it may be bound that much less. With self-interaction taken out, the study in r²SCAN traps a hole 0.50 eV from the valence-band top, at a charge of 0. Methods can differ by half an eV or more on such a carrier, even on one structure.", "The following capture's numbers are only for information, and aren't settled, since its level isn't. At a charge of 0 the defect can capture an electron from the conduction-band bottom, which frees 1.96 eV. The atoms then move, by 1.0 amu^½ Å in mass-weighted distance, and give 0.20 eV to phonons, so the emission peaks at 1.76 eV. Of that relaxation, 0.04 eV is the correction for the cell's size, mostly for the ions' polarisation beyond it. The motion and its forces are only those within the cell. By the forces that set off that motion, the phonons' mean energy is 44 meV, and so the Huang–Rhys factor is 4.6. That makes the band 0.22 eV wide at half its height in the cold, and 0.27 eV at 300 K. The two states' parabolas cross 3.8 eV up, which is the classical barrier to capture without light. Any error in HSE06's gap passes into these energies."]}, "run_times": {"this_property": ["Our DFT code, r²SCAN single point (2 atoms, 6×6×6 k-mesh): 3 s on 4 vCPUs (Intel Xeon).", "Our DFT code, HSE06 single point with band energies (2 atoms, 6×6×6 k-mesh, bands at 2 k-points): 7 s on 16 vCPUs (Intel Xeon).", "Our DFT code, r²SCAN single point with band energies (2 atoms, 432 k-points, bands at 4 k-points): 3 s on 4 vCPUs (Intel Xeon).", "Our DFT code, r²SCAN DFPT Γ-point phonons, permittivity and Born charges with their ground state (2 atoms, 6×6×6 k-mesh, 6×6×6 k-mesh for the density and further k-points of its own for the field's response): 7 s on 4 vCPUs (Intel Xeon).", "pydefect, finite-size charge corrections, 16 runs: 2 to 3 s each on 4 vCPUs, summing to 36 s.", "Its runs, timed or not, include those on the perfect crystal, and the semilocal search for the defect's structures."]}}